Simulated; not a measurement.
{"formula": "NbOF3", "space_group": "Cmcm", "property": "electronic permittivity and Born charges", "method": {"name": "HSE06 perturbation theory, with the ions held, on the structure from r²SCAN+rVV10", "program": "dft", "known_error": "In our tests of HSE06 on 19 crystals without moments, the electronic permittivity was typically 2% from the measured one, and at worst 35% too low."}, "notes": ["The indices and the reflectance, at normal incidence, hold well below the gap and above the vibrations, and the polarisability is by Clausius and Mossotti's relation. A single permittivity is a mean over directions, and the single index and the reflectance follow from the mean electronic permittivity. The principal indices are listed lowest first, and the birefringence is their spread.", "Tensors have x along a and y in the plane of a and b, and a Born tensor is that of the atom at its site's listed position, with a row for each direction of the field. An element's sites are numbered in the structure's order.", "The structure's stability wasn't tested in HSE06.", "The remaining notes are on the crystal's structure and ground state.", "In a wide-gap oxide of Ti, V, Nb, Ta, Mo or W, the gap in r²SCAN+rVV10 is typically 0 to 15% below the measured edge of absorption, by our tests."], "structure": {"cell": {"a": 8.184, "b": 5.575, "c": 5.615}, "sites": [["Nb", "4c", 0, 0.2236, 0.25], ["O", "4a", 0, 0, 0], ["F", "4b", 0, 0.5, 0], ["F", "8g", 0.224, 0.2902, 0.25]], "relaxed_in": "r²SCAN+rVV10", "starting_structure": "a calculated one from the Open Quantum Materials Database"}, "values": {"electronic_permittivity": 3.21, "refractive_index": 1.79, "principal_refractive_indices": [1.64, 1.773, 1.951], "birefringence": 0.311, "reflectance_below_the_gap": 0.081, "electronic_polarisability_Å3_per_formula_unit": 6.49, "electronic_permittivity_tensor": [[2.69, 0, 0], [0, 3.14, 0], [0, 0, 3.81]], "born_charges_e": [{"site": "Nb", "mean": 6.75, "tensor": [[5.24, 0, 0], [0, 6.74, 0], [0, 0, 8.28]]}, {"site": "O", "mean": -2.91, "tensor": [[-0.78, 0, 0], [0, -2.84, -2.19], [0, -3.59, -5.12]]}, {"site": "F1", "mean": -1.62, "tensor": [[-0.56, 0, 0], [0, -2.44, 1.6], [0, 1.24, -1.87]]}, {"site": "F2", "mean": -1.11, "tensor": [[-1.95, -0.32, 0], [-0.49, -0.73, 0], [0, 0, -0.64]]}]}, "ground_state": {"method": "r²SCAN+rVV10", "program": "dft", "energy_above_hull_meV_per_atom": 0, "magnetic_order": "none"}, "notes_on_the_results": {"notes": ["Light that passes straight through the layers has indices of 1.773 and 1.951, which differ by 0.179."]}, "run_times": {"this_property": ["HSE06 single point (10 atoms, 3×3×3 k-mesh): 7 s on 16 vCPUs (AMD EPYC).", "HSE06 DFPT permittivity and Born charges with their ground state (10 atoms, 3×3×3 k-mesh, further k-points of its own for the field's response): 30 s on 16 vCPUs (AMD EPYC).", "Together these used 9.9 vCPU-minutes."]}}